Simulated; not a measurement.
{"material": "Rh(111) on Ta₂O₅(100) (B-type pentoxide structure)", "family": "metal films on oxides and halides", "design": {"metal": "Rh(111)", "substrate": "Ta2O5(100)"}, "interface": "Rh(111) on Ta₂O₅(100) (B-type pentoxide structure)", "metal_structure": "fcc", "model": "A clean film on a clean face, at 0 K. It is strained to a common cell with at least six of its atoms to a layer, and never to a smaller one or a multiple of that, even where the two lattices match, so it usually meets the face at many different sites. The work of adhesion is the work to part them, or twice the metal's surface energy if that is less. The contact angle follows from it by the Young–Dupré equation.", "method": "r²SCAN+rVV10 with PAW at 450 eV, in the DFT code. The learned potential PET-MAD searched for the face's reconstruction and the film's placing, and DFT relaxed the lowest that it found, with the ceramic's lower half held and the film's outer layers rigid. There is no dipole correction. Each material's crystal and surface energy, and an insulator's band edges, were calculated once beforehand, and aren't among this design's timed runs.", "check_against_measurements": {"summary": "The work of adhesion was compared with published wetting, mostly read at second hand (Harding 1970, Ogino 1973, Li 1992, Gladkikh 2015, and others). Nearly all is of liquid drops, whose works were divided by 0.78, the median ratio of the liquids' measured tensions to the calculated surface energies. On 46 pairs, changes were 0.73 J/m² off, against 0.84 for predicting none, but changes of substrate alone were no better than predicting none, and Fe, Co and Ni on silica came out about 1 J/m² too low. So the least change is supported only for a change of metal. A single contact angle, fitted to all pairs, does better, at 0.60. Pairs that reacted in the laboratory were left out, though some are allowed here, such as Ti on MgO. The angle was not scored, and the height and the barrier are unchecked. Three pairs that were found later, on Y₂O₃ and BaTiO₃, were missed by 0.4 to 0.6 J/m², and leave those figures nearly as they are. Only 16 of the listed crystals were compared, so the rest are unchecked, as are films of Sb, Bi and compounds.", "properties": {"work of adhesion": {"bar": "missed, with an error in a change of 0.73 J/m² where at most 0.45 was allowed, and 73% of signs right where 80% were needed", "least_change_taken_as_resolved": "0.8 J/m²"}}, "failed": {"a work of adhesion's change between two substrates": "an error in a change of 0.68 J/m², against a bar of 0.45 and 0.60 for predicting no change"}}, "warnings": ["There is no Hubbard U, and no spin unless the metal is a magnet, so electrons that pass to the oxide's cations are poorly described."], "work_of_adhesion_J_per_m2": 1.26, "work_to_part_J_per_m2": 1.26, "work_to_part_before_sides_relax_J_per_m2": 1.68, "work_to_part_by_PET_MAD_J_per_m2": 0.72, "given_back_as_sides_relax_J_per_m2": {"film": 0.05, "ceramic": 0.36}, "contact_angle_degrees": 122, "metal_surface_energy_J_per_m2": 2.67, "ceramic_surface_energy_mean_of_both_faces_J_per_m2": 1.26, "first_layer_above_highest_ceramic_atom_angstrom": 2.0, "first_layer_to_nearest_ceramic_atom": {"Rh–O": {"least_angstrom": 2.07, "mean_angstrom": 2.59, "film_atoms": 13, "film_atoms_near_the_least": 6, "near_means_within_angstrom": 0.35}, "Rh–Ta": {"least_angstrom": 2.75, "mean_angstrom": 3.14, "film_atoms": 13, "film_atoms_near_the_least": 5, "near_means_within_angstrom": 0.35}}, "in_the_top_angstrom_of_a_cell_of_the_bare_face": "4 O and 2 Ta", "area_angstrom2": 80.1, "film_principal_strains": [0.0388, -0.0451], "angle_as_laid_between_film_shortest_in_plane_bond_and_face_shortest_repeat_degrees": 9.2, "k_mesh": [4, 3, 1], "electron_barrier_with_HSE06_edges_eV": 1.15, "ceramic_HSE06_gap_on_its_mesh_eV": 4.79, "barrier_range_over_the_middle_atoms_eV": 0.29, "barrier_definition": "The bulk's HSE06 conduction edge, lined up on the electrostatic potential at the slab's middle atoms, less the slab's r²SCAN+rVV10 Fermi level. The range is the span of those atoms' line-ups. That span is between single sites of a thin, relaxed slab, and isn't the mean's error. In 173 test designs the innermost atoms alone moved the mean by at most about 0.25 eV.", "bulk_HSE06_and_r2SCAN_edges_seconds_on_16_CPUs": 100, "crystals": ["Ta₂O₅ is indexed in C2/c, with a = 12.782 Å, b = 4.846 Å, c = 5.512 Å, β = 104.2°, as DFT relaxed it. It started from the Crystallography Open Database's entry 1528678, of Nb2O5, which PET-MAD relaxed first."], "structure_relaxed_by_PET_MAD": {"cell_angstrom": [[4.846, 5.512, 0.0], [-9.691, 5.512, 0.0], [0.0, 0.0, 30.946]], "elements": ["O", "O", "O", "O", "O", "O", "Ta", "Ta", "Ta", "Ta", "Ta", "Ta", "O", "O", "O", "O", "O", "O", "O", "O", "O", "O", "O", "O", "O", "O", "O", "O", "O", "O", "Ta", "Ta", "Ta", "Ta", "Ta", "Ta", "O", "O", "O", "O", "O", "O", "O", "O", "O", "O", "O", "O", "Ta", "Ta", "Ta", "Ta", "Ta", "Ta", "O", "O", "O", "O", "O", "O", "O", "O", "O", "O", "O", "O", "O", "O", "O", "O", "O", "O", "Ta", "Ta", "Ta", "Ta", "Ta", "Ta", "O", "O", "O", "O", "O", "O", "Rh", "Rh", "Rh", "Rh", "Rh", "Rh", "Rh", "Rh", "Rh", "Rh", "Rh", "Rh", "Rh", "Rh", "Rh", "Rh", "Rh", "Rh", "Rh", "Rh", "Rh", "Rh", "Rh", "Rh", "Rh", "Rh", "Rh", "Rh", "Rh", "Rh", "Rh", "Rh", "Rh", "Rh", "Rh", "Rh", "Rh", "Rh", "Rh", "Rh", "Rh", "Rh", "Rh", "Rh", "Rh", "Rh", "Rh", "Rh", "Rh", "Rh", "Rh", "Rh"], "positions_angstrom": [[-4.699, 5.942, 5.5], [0.146, 0.429, 5.5], [0.146, 5.942, 5.5], [-4.989, 3.185, 5.5], [-4.989, 8.697, 5.5], [-0.143, 3.185, 5.5], [-3.766, 9.945, 6.303], [1.08, 4.433, 6.303], [-3.766, 4.433, 6.303], [-1.078, 7.189, 6.302], [-5.924, 7.189, 6.302], [-1.078, 1.677, 6.302], [-2.555, 8.439, 6.341], [2.29, 2.927, 6.341], [-2.555, 2.927, 6.341], [-7.133, 5.682, 6.339], [2.558, 5.682, 6.339], [-2.287, 5.682, 6.339], [-4.359, 10.042, 8.094], [0.487, 4.53, 8.094], [-4.359, 4.53, 8.094], [-0.487, 7.285, 8.094], [-5.333, 7.285, 8.094], [-0.487, 1.773, 8.094], [-2.145, 9.157, 9.439], [2.701, 3.645, 9.439], [-2.145, 3.645, 9.439], [-2.701, 6.401, 9.439], [-7.547, 6.401, 9.439], [2.145, 6.401, 9.439], [-1.196, 7.629, 9.828], [-6.042, 7.629, 9.828], [-1.196, 2.117, 9.828], [-8.495, 4.873, 9.827], [1.196, 4.873, 9.827], [-3.649, 4.873, 9.827], [-0.35, 5.832, 10.637], [-5.196, 5.832, 10.637], [-0.35, 0.32, 10.637], [-4.496, 8.588, 10.637], [0.35, 3.076, 10.637], [-4.496, 3.076, 10.637], [-2.072, 7.515, 11.772], [-6.924, 7.508, 11.768], [-2.071, 2.003, 11.779], [-7.616, 4.754, 11.77], [2.07, 4.76, 11.774], [-2.767, 4.765, 11.774], [-1.205, 5.705, 12.531], [-6.059, 5.694, 12.529], [3.613, 5.705, 12.569], [-3.638, 8.457, 12.532], [1.21, 2.937, 12.527], [-3.622, 2.956, 12.548], [-5.132, 4.171, 12.969], [-5.138, 9.691, 12.956], [-0.28, 4.181, 12.967], [-4.563, 6.93, 12.959], [0.274, 1.42, 12.966], [0.305, 6.937, 12.965], [-2.977, 8.825, 14.313], [1.926, 3.28, 14.297], [-2.921, 3.351, 14.316], [-1.865, 6.121, 14.305], [-6.754, 6.056, 14.297], [2.933, 6.034, 14.356], [-4.578, 10.608, 15.977], [0.321, 5.103, 15.883], [-4.552, 5.138, 15.986], [-0.186, 7.925, 16.034], [-5.17, 7.85, 15.967], [-0.283, 2.338, 15.882], [-3.605, 8.937, 16.077], [1.285, 3.437, 16.044], [-3.478, 3.554, 16.098], [-1.168, 6.292, 16.038], [-6.152, 6.19, 16.064], [3.594, 6.22, 16.122], [-2.681, 7.352, 16.797], [-7.653, 7.23, 16.806], [-2.621, 1.946, 16.896], [-6.967, 4.536, 16.796], [2.69, 4.519, 16.864], [-2.068, 4.712, 16.834], [-0.411, 7.934, 18.907], [3.294, 10.84, 18.849], [2.186, 8.272, 18.918], [-1.906, 10.074, 18.877], [-3.016, 7.492, 18.877], [0.685, 10.465, 18.921], [-4.507, 9.624, 18.933], [-0.759, 12.612, 18.942], [-5.952, 11.736, 19.02], [-7.08, 9.271, 18.908], [-3.366, 12.247, 18.849], [-8.638, 11.32, 18.961], [-4.87, 14.294, 18.954], [0.795, 8.932, 21.076], [-0.375, 6.355, 21.043], [3.373, 9.335, 21.107], [-0.718, 11.049, 21.081], [-1.816, 8.525, 21.083], [1.896, 11.478, 21.094], [-3.308, 10.658, 21.058], [-4.396, 8.094, 21.077], [-4.782, 12.753, 21.102], [-5.917, 10.196, 21.151], [-2.178, 13.216, 21.078], [-7.431, 12.31, 21.142], [-8.548, 9.779, 21.099], [1.977, 9.932, 23.259], [0.859, 7.388, 23.259], [-0.259, 4.844, 23.259], [0.486, 12.052, 23.259], [-0.632, 9.508, 23.259], [-1.75, 6.964, 23.259], [-2.123, 11.628, 23.259], [-3.241, 9.084, 23.259], [-3.614, 13.748, 23.259], [-4.732, 11.204, 23.259], [-5.85, 8.66, 23.259], [-6.223, 13.324, 23.259], [-7.341, 10.78, 23.259], [-0.508, 7.953, 25.446], [3.22, 10.921, 25.446], [2.102, 8.377, 25.446], [-1.999, 10.073, 25.446], [-3.117, 7.529, 25.446], [0.61, 10.497, 25.446], [-4.608, 9.649, 25.446], [-0.88, 12.617, 25.446], [-6.099, 11.769, 25.446], [-7.217, 9.225, 25.446], [-3.49, 12.193, 25.446], [-8.708, 11.345, 25.446], [-4.981, 14.313, 25.446]]}, "structure_relaxed_by_DFT": {"cell_angstrom": [[4.846, 5.512, 0.0], [-9.691, 5.512, 0.0], [0.0, 0.0, 30.946]], "elements": ["O", "O", "O", "O", "O", "O", "Ta", "Ta", "Ta", "Ta", "Ta", "Ta", "O", "O", "O", "O", "O", "O", "O", "O", "O", "O", "O", "O", "O", "O", "O", "O", "O", "O", "Ta", "Ta", "Ta", "Ta", "Ta", "Ta", "O", "O", "O", "O", "O", "O", "O", "O", "O", "O", "O", "O", "Ta", "Ta", "Ta", "Ta", "Ta", "Ta", "O", "O", "O", "O", "O", "O", "O", "O", "O", "O", "O", "O", "O", "O", "O", "O", "O", "O", "Ta", "Ta", "Ta", "Ta", "Ta", "Ta", "O", "O", "O", "O", "O", "O", "Rh", "Rh", "Rh", "Rh", "Rh", "Rh", "Rh", "Rh", "Rh", "Rh", "Rh", "Rh", "Rh", "Rh", "Rh", "Rh", "Rh", "Rh", "Rh", "Rh", "Rh", "Rh", "Rh", "Rh", "Rh", "Rh", "Rh", "Rh", "Rh", "Rh", "Rh", "Rh", "Rh", "Rh", "Rh", "Rh", "Rh", "Rh", "Rh", "Rh", "Rh", "Rh", "Rh", "Rh", "Rh", "Rh", "Rh", "Rh", "Rh", "Rh", "Rh", "Rh"], "positions_angstrom": [[-4.699, 5.942, 5.5], [0.146, 0.429, 5.5], [0.146, 5.942, 5.5], [-4.989, 3.185, 5.5], [-4.989, 8.697, 5.5], [-0.143, 3.185, 5.5], [-3.766, 9.945, 6.303], [1.08, 4.433, 6.303], [-3.766, 4.433, 6.303], [-1.078, 7.189, 6.302], [-5.924, 7.189, 6.302], [-1.078, 1.677, 6.302], [-2.555, 8.439, 6.341], [2.29, 2.927, 6.341], [-2.555, 2.927, 6.341], [-7.133, 5.682, 6.339], [2.558, 5.682, 6.339], [-2.287, 5.682, 6.339], [-4.359, 10.042, 8.094], [0.487, 4.53, 8.094], [-4.359, 4.53, 8.094], [-0.487, 7.285, 8.094], [-5.333, 7.285, 8.094], [-0.487, 1.773, 8.094], [-2.145, 9.157, 9.439], [2.701, 3.645, 9.439], [-2.145, 3.645, 9.439], [-2.701, 6.401, 9.439], [-7.547, 6.401, 9.439], [2.145, 6.401, 9.439], [-1.196, 7.629, 9.828], [-6.042, 7.629, 9.828], [-1.196, 2.117, 9.828], [-8.495, 4.873, 9.827], [1.196, 4.873, 9.827], [-3.649, 4.873, 9.827], [-0.35, 5.832, 10.637], [-5.196, 5.832, 10.637], [-0.35, 0.32, 10.637], [-4.496, 8.588, 10.637], [0.35, 3.076, 10.637], [-4.496, 3.076, 10.637], [-2.072, 7.526, 11.749], [-6.925, 7.518, 11.749], [-2.078, 2.01, 11.754], [-7.616, 4.765, 11.751], [2.065, 4.766, 11.753], [-2.773, 4.773, 11.748], [-1.226, 5.728, 12.546], [-6.07, 5.724, 12.557], [3.591, 5.73, 12.608], [-3.629, 8.489, 12.557], [1.216, 2.96, 12.543], [-3.623, 2.97, 12.548], [-5.125, 4.193, 12.956], [-5.13, 9.713, 12.954], [-0.281, 4.203, 12.951], [-4.569, 6.952, 12.948], [0.256, 1.444, 12.955], [0.289, 6.956, 12.959], [-2.931, 8.82, 14.298], [1.931, 3.284, 14.284], [-2.888, 3.358, 14.276], [-1.901, 6.116, 14.29], [-6.775, 6.054, 14.295], [2.883, 6.027, 14.342], [-4.571, 10.637, 15.844], [0.323, 5.15, 15.837], [-4.542, 5.168, 15.955], [-0.208, 7.976, 15.995], [-5.19, 7.874, 15.874], [-0.326, 2.36, 15.792], [-3.645, 8.976, 16.06], [1.228, 3.464, 16.028], [-3.477, 3.592, 16.052], [-1.167, 6.343, 16.024], [-6.151, 6.22, 16.081], [3.603, 6.236, 16.14], [-2.715, 7.353, 16.733], [-7.699, 7.231, 16.735], [-2.666, 1.959, 16.825], [-6.961, 4.532, 16.738], [2.712, 4.486, 16.772], [-2.047, 4.715, 16.777], [-0.393, 7.938, 18.832], [3.305, 10.825, 18.735], [2.212, 8.26, 18.806], [-1.9, 10.06, 18.795], [-2.999, 7.485, 18.79], [0.704, 10.454, 18.852], [-4.493, 9.604, 18.866], [-0.738, 12.583, 18.87], [-5.919, 11.717, 18.888], [-7.066, 9.272, 18.788], [-3.342, 12.261, 18.756], [-8.613, 11.334, 18.868], [-4.848, 14.309, 18.876], [0.81, 8.922, 21.002], [-0.34, 6.357, 20.972], [3.396, 9.324, 21.01], [-0.698, 11.044, 21.003], [-1.803, 8.511, 20.99], [1.919, 11.467, 21.001], [-3.296, 10.644, 20.983], [-4.393, 8.091, 21.007], [-4.771, 12.751, 21.01], [-5.906, 10.187, 21.055], [-2.168, 13.192, 20.987], [-7.402, 12.295, 21.041], [-8.522, 9.769, 21.011], [1.993, 9.922, 23.162], [0.875, 7.378, 23.162], [-0.243, 4.834, 23.162], [0.502, 12.042, 23.162], [-0.616, 9.498, 23.162], [-1.734, 6.954, 23.162], [-2.107, 11.618, 23.162], [-3.225, 9.074, 23.162], [-3.598, 13.738, 23.162], [-4.716, 11.194, 23.162], [-5.834, 8.65, 23.162], [-6.207, 13.314, 23.162], [-7.325, 10.77, 23.162], [-0.492, 7.944, 25.349], [3.236, 10.912, 25.349], [2.118, 8.368, 25.349], [-1.983, 10.064, 25.349], [-3.101, 7.52, 25.349], [0.626, 10.488, 25.349], [-4.592, 9.64, 25.349], [-0.864, 12.608, 25.349], [-6.083, 11.76, 25.349], [-7.201, 9.216, 25.349], [-3.474, 12.184, 25.349], [-8.692, 11.336, 25.349], [-4.965, 14.304, 25.349]]}, "run_times": ["search of a film's placings with PET-MAD (136 atoms): 124 s on 16 vCPUs (AMD EPYC).", "r²SCAN+rVV10 relaxation of a slab, 5 runs (52 to 136 atoms): 33 to 827 s each on 16 vCPUs (AMD EPYC).", "r²SCAN+rVV10 levels of a slab (136 atoms): 155 s on 16 vCPUs (AMD EPYC)."]}